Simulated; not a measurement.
{"formula": "Rb2NaWF6", "space_group": "Fm-3m", "property": "refractive index and optical absorption", "method": {"name": "r²SCAN+U by independent particles, moved to HSE06's gap, without excitons, local fields, phonons or spin–orbit coupling", "program": "dft", "known_error": "We have no test on magnets, and in our tests on 54 other crystals with direct gaps over 1.2 eV, it missed the refractive index measured below the gap by 3% on average."}, "notes": ["In a magnet one shift for all transitions is crude, and those within an ion's own shell, which colour many such crystals, are missing. If p, d or f levels of W form a band edge, spin–orbit coupling mixes them, which can brighten a weak or forbidden transition, though not one that parity forbids.", "Spin–orbit coupling, which is left out, may change the gap and this spectrum.", "The onsets share the error of HSE06's gap. In our one test on a magnet of a 4d or 5d metal HSE06's gap was about 2 eV wider than the measured one, and in 44 magnetic insulators of 3d metals it missed by 0.7 eV on average.", "The remaining notes are on the crystal's structure and ground state.", "The gap in r²SCAN+U may be too narrow, but a U on Mo or W can also open a gap in a crystal that is really a metal.", "The magnetic orders were compared without spin–orbit coupling, which is strong on W, and can change which is lowest.", "r²SCAN+U can choose the wrong magnetic order, or give one to a crystal that really has none."], "caution": "The crystal's structure or ground state is in some doubt; see the notes after the results.", "structure": {"cell": {"a": 8.632}, "sites": [["Rb", "8c", 0.25, 0.25, 0.25], ["Na", "4a", 0, 0, 0], ["W", "4b", 0.5, 0.5, 0.5], ["F", "24e", 0.2598, 0, 0]], "relaxed_in": "r²SCAN+U (U = 3 eV on W)", "starting_structure": "a calculated one from the Alexandria database"}, "values": {"refractive_index_at_long_wavelengths": 1.53, "electronic_permittivity": 2.33, "refractive_index_at_589_nm": 1.54, "abbe_number": 70, "onset_of_direct_absorption_at_1_per_μm_eV": 6.57, "onset_above_band_gap_eV": 3.35, "onset_of_direct_absorption_at_10_per_μm_eV": 8.2, "direct_absorption_at_589_nm_per_μm": 0, "efficiency_of_an_ideal_solar_cell_0.5_μm_thick_by_direct_absorption_percent": 0.0}, "ground_state": {"method": "r²SCAN+U", "program": "dft", "energy_above_hull_meV_per_atom": 0, "magnetic_order": "ferromagnetic", "kind_of_order_is_decided_in_this_method": false}, "notes_on_the_results": {"notes": ["Every transition is moved down by 0.27 eV, which makes the least direct gap 3.40 eV, as in HSE06. The band gap in HSE06 is 3.22 eV, and without phonons nothing is absorbed between the two.", "The transition across r²SCAN+U's least direct gap, at Γ, is forbidden or nearly so: its Kane energy 2|p|²/m is under 0.01 eV. No transition at that point up to 3.0 eV higher has a mean Kane energy of 1 eV.", "Direct absorption that is under 1 per μm, but can still matter in a thick piece, begins at the least direct gap of 3.40 eV.", "Up to 10 eV, the mean ε₂, smoothed by 0.1 eV, has a peak of 2.8 at 9.2 eV.", "The remaining notes are on the crystal's structure and ground state.", "The lowest calculated mixture of competing phases rests on the fitted energy of W, with which that metal's compounds are usually off by 0.1 eV for each of its atoms, and seldom by over 0.3. Alloys and other metal-rich compounds of W are left out in r²SCAN+U, and one of them might lower the mixture.", "The magnetic order is undecided, since the lowest states are too close to rank with confidence.", "The gap depends on the order: in r²SCAN+U and on the same k-points, another state, with opposed spins and no net moment, has a gap that is 0.18 eV wider."]}, "run_times": {"this_property": ["HSE06 single point with band energies (10 atoms, 3×3×3 k-mesh, bands at 3 k-points, spin-polarised): 10 s on 16 vCPUs (AMD EPYC).", "PBEsol+U single point (10 atoms, 16 k-points, spin-polarised): 6 s on 4 vCPUs (Intel Xeon).", "HSE06 single point (10 atoms, 3×3×3 k-mesh, spin-polarised): 8 s on 16 vCPUs (Intel Xeon).", "r²SCAN+U single point with independent-particle optics (10 atoms, 6×6×6 k-mesh, 82 bands, k·p interpolation between the k-points, spin-polarised): 27 s on 4 vCPUs (Intel Xeon).", "r²SCAN+U single point with independent-particle optics (10 atoms, 6×6×6 k-mesh, 1 k-point for the optics, 24 empty bands, spin-polarised): 19 s on 4 vCPUs (Intel Xeon).", "Together these used 8.3 vCPU-minutes."]}}